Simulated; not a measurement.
{"subject": "A step of wet etching: the Si–Si bond of Si(OH)₃–SiH₃, attacked in water by F⁻, with 4 further water molecules", "context": "The cluster is a free molecule that stands for one site of silicon, with no lattice to hold it. The etchant is met in ammonium fluoride and buffered HF. Clusters and etchants are crossed systematically, so this needn't be a workable etch, and one step's rate isn't a film's etch rate.", "cluster_smiles": "O[Si:1](O)(O)[SiH3:2]", "etchant_smiles": "[F-:3]", "numbered_atoms": "1 is the centre, 2 leaves it, and 3 or an atom like it attacks. Protons on N, O, S and halogens are free to move, so the names are of the starting forms.", "total_charge": -1, "method": {"search": "A learned potential (OrbMol-v2), with a correction for the solvent that we fitted to DFT, searched at random for the complexes, intermediates and saddles, with protons passing directly or by way of the other molecules. It kept only paths on which the named etchant breaks the named bond, though a water may bind the centre too, and which leave the cluster's other bonds whole. So an attack by another of the molecules, on another bond or on a capping group may be faster. Most of that search ran on a quicker network that we taught to copy the potential, which then refined the lowest. All structures are closed shells, so no path by way of radicals, or of the solid's own electrons and holes, was searched.", "structures_and_vibrations": "B3LYP-D4 in PySCF, in a C-PCM continuum of water with SMD's radii (but at least 2 Å for metals), then converged the lowest candidates, followed each saddle downhill to both its ends by relaxations in short steps, and gave the vibrations, by differences of its forces. Its basis is def2-SVP on H to F, and def2-TZVP on heavier atoms without the main groups' f functions, with diffuse functions on N, chalcogens and halogens. Every structure, vibration and energy here is from DFT or beyond. ", "energies": "Final energies are single points by PySCF, in the def2-TZVPD basis with density fitting, in SMD's continuum of water at 25 °C, with SMD18's radii for Br and I and at least 2 Å for each metal. Elements past Kr have def2's scalar-relativistic core potentials, and there is no other relativity, no spin–orbit coupling and no counterpoise correction. The second continuum is C-PCM, with 1.2 times the van der Waals radii (1.32 Å for H, and at least 2.4 Å for metals) and no surface tensions. The values in a vacuum are on the same structures. There most ions with two or more negative charges don't bind their last electrons, which only the basis holds in. CCSD(T) is a composite estimate of its basis limit in a vacuum, with ωB97M-V's solvation energy added: Hartree–Fock in quadruple zeta, MP2's correlation extrapolated from triple and quadruple zeta (both by PySCF), and Psi4's DLPNO-CCSD(T) less its local MP2 in triple zeta, with its normal cut-offs, but for a tight one on pairs and looser ones on triples. The bases are jun-cc-pV(n+d)Z for H, B to F and Al to Cl, cc-pwCVnZ for the d block, and aug-cc-pwCVnZ less its highest diffuse shell for the heavier p block, with core potentials from Cu on. The d block's outer cores and the heavier p block's d shells are correlated, and other cores are frozen. On 14 small reactions of ours, the local approximation was 0.014 eV (0.6% of their mean size) from canonical CCSD(T) on average, and at most 0.04 eV (3%), and bound every complex a little too weakly.", "charges_and_bond_orders": "Charges, Wiberg's bond orders (both in intrinsic atomic orbitals) and frontier levels are ωB97M-V's in SMD. Atoms are numbered by their lines in that point's own structure, and angles are in degrees.", "free_energies": "A free energy adds to each method's energy the zero-point and thermal terms of a rigid rotor and harmonic oscillator, with Grimme's free-rotor entropy for soft modes, at 1 mol/L. Each state is the lowest arrangement that was found for it, with no symmetry number or entropy of conformers, so values are for one bond. Changes of conformer and of hydrogen bonds, the moves of protons away from an intermediate's centre or within the reactants' and products' complexes, and a metal's uptake of water are all taken to be fast.", "barriers_and_rates": "The barrier is the largest rise in free energy along the path, from the separate reactants, their complex, or any intermediate that is reached before that rise's top. B3LYP-D4, with estimated thermal terms, judges which minima off the path are so reached. But where such a minimum seemed deep enough to raise the barrier, and its way in lay within about 30 kJ/mol of that top, ωB97M-V at 25 °C settles it for all methods. Every method's barrier is along the path that is lowest by ωB97M-V, which needn't be its own lowest. Rates are Eyring's, with no tunnelling or recrossing. The continuum is that of pure water at 25 °C at every temperature, which is a rough stand-in for a hot or concentrated bath, and its own entropy is counted in the energy. Bringing molecules together costs a gas's entropy here, so a barrier from the separate reactants probably grows too fast with temperature, by roughly 15 kJ/mol in 100 K, and these rates give no reliable activation energy."}, "known_errors": "These calculations missed their check against measurements, in every method. On 31 measured rates of molecules in water, ωB97M-V's barriers are 13 kJ/mol (17%) off on average, which is over a hundredfold in rate. It orders 49 of 53 clearly different pairs of molecules' rates rightly, but its differences are about as far off as the measured ones are large. Against 19 etch rates of Si, Ge and their compounds, each taken as one site's barrier, it's 27 kJ/mol (30%) off, and orders only 16 of 21 clear pairs rightly, so it doesn't predict selectivities. Its 22 activation energies are 30 kJ/mol (51%) too low on average. No molecule tested an oxidation, fluoride's attack on Si, or any bond of Si or Ge but Si–O, and nothing tested HfO₂, ZrO₂, a low-k film or any III–V compound but AlN. For Si–Si and Si–H bonds, ωB97M-V's barriers are 4 kJ/mol (5%) off on average against five etch rates of silicon, in baths with no oxidant. In our own tests, three new searches in place of the one, with an earlier and less thorough way of following them up, moved 102 barriers by 4 kJ/mol (6%) on average, 13 of them by over 10, and by at most 26. Converging and vibrating the structures again in a triple-zeta basis on every atom moved 21 smaller cases' barriers by 1.2 kJ/mol (1.4%) on average, and by at most 4. The forces leave out the grid's response. Adding it, on a finer grid, moved 34 structures' free energies by 0.3 kJ/mol on average (0.4% of a typical barrier), and by at most 3.", "separate_reactants": {"about": "The zero of every level is the cluster alone at 1 mol/L, and the etchant together with its waters at 1 mol/L, each in the continuum. The etchant's waters are arranged as in a further search, for forms with fewer hydrogen bonds, whose softer vibrations lower the free energy. ", "cluster": {"centre": "Si2", "centre's_charge": 1.56, "centre's_neighbours": [{"atoms": "Si2–Si5", "group": "SiH₃, which leaves", "length_ang": 2.341, "bond_order": 0.9, "charge": 0.3}, {"atoms": "Si2–O1", "group": "OH", "length_ang": 1.649, "bond_order": 0.74, "charge": -0.91, "hydrogen_bonds_accepted": 0, "angle_from_the_leaving_atom": 114}, {"atoms": "Si2–O3", "group": "OH", "length_ang": 1.648, "bond_order": 0.76, "charge": -0.91, "hydrogen_bonds_accepted": 0, "angle_from_the_leaving_atom": 105}, {"atoms": "Si2–O4", "group": "OH", "length_ang": 1.649, "bond_order": 0.74, "charge": -0.91, "hydrogen_bonds_accepted": 0, "angle_from_the_leaving_atom": 114}], "highest_filled_eV": -10.131, "lowest_empty_eV": 0.69}, "etchant_with_its_waters": {"molecules": "F⁻ + 4 H₂O", "highest_filled_eV": -11.175, "imaginary_modes_counted_as_real_per_cm": ["52i", "10i"]}}, "mechanism": "associative: the centre takes a new group, and the bond breaks afterwards", "lowest_path_found": [{"point": "the reactants' complex", "molecules": "Si₂H₆O₃ + F⁻ + 4 H₂O", "free_energy_at_25_C_kJ_per_mol": {"ωB97M-V": 26.7, "PBE0-D3(BJ)": 18.3, "r²SCAN-D4": 16.1, "LC-ωPBE-D3(BJ)": 30.5, "CCSD(T)": 31.4, "ωB97M-V in C-PCM": 14.7}, "energy_without_thermal_terms_by_ωB97M-V_kJ_per_mol": -58.5, "centre": "Si2", "centre's_charge": 1.51, "centre's_neighbours": [{"atoms": "Si2–Si5", "group": "SiH₃, which leaves", "length_ang": 2.339, "bond_order": 0.93, "charge": 0.32}, {"atoms": "Si2–O1", "group": "OH", "length_ang": 1.64, "bond_order": 0.78, "charge": -0.96, "hydrogen_bonds_accepted": 0, "angle_from_the_leaving_atom": 107}, {"atoms": "Si2–O3", "group": "OH", "length_ang": 1.648, "bond_order": 0.76, "charge": -0.95, "hydrogen_bonds_accepted": 0, "angle_from_the_leaving_atom": 108}, {"atoms": "Si2–O4", "group": "OH", "length_ang": 1.65, "bond_order": 0.76, "charge": -0.94, "hydrogen_bonds_accepted": 0, "angle_from_the_leaving_atom": 108}]}, {"point": "saddle 1", "what": "Between the two ends of its descents, Si2–F6 forms.", "unstable_mode_per_cm": "128i", "that_mode_mostly_changes": ["Si2–F6"], "free_energy_at_25_C_kJ_per_mol": {"ωB97M-V": 56.0, "PBE0-D3(BJ)": 59.9, "r²SCAN-D4": 52.6, "LC-ωPBE-D3(BJ)": 66.6, "CCSD(T)": 63.2, "ωB97M-V in C-PCM": 44.9}, "energy_without_thermal_terms_by_ωB97M-V_kJ_per_mol": -33.9, "centre": "Si2", "centre's_charge": 1.52, "centre's_neighbours": [{"atoms": "Si2–Si5", "group": "SiH₃, which leaves", "length_ang": 2.329, "bond_order": 0.9, "charge": 0.32}, {"atoms": "Si2–O1", "group": "OH", "length_ang": 1.679, "bond_order": 0.7, "charge": -0.96, "hydrogen_bonds_accepted": 0, "angle_from_the_leaving_atom": 101}, {"atoms": "Si2–O3", "group": "OH", "length_ang": 1.683, "bond_order": 0.68, "charge": -0.88, "hydrogen_bonds_accepted": 1, "angle_from_the_leaving_atom": 119}, {"atoms": "Si2–O4", "group": "OH", "length_ang": 1.674, "bond_order": 0.7, "charge": -0.89, "hydrogen_bonds_accepted": 1, "angle_from_the_leaving_atom": 118}, {"atoms": "Si2–F6", "group": "F", "length_ang": 2.18, "bond_order": 0.21, "charge": -0.71, "hydrogen_bonds_accepted": 1, "angle_from_the_leaving_atom": 76}]}, {"point": "intermediate 1", "what": "an adduct", "molecules": "Si₂H₆O₃F⁻ + 4 H₂O", "free_energy_at_25_C_kJ_per_mol": {"ωB97M-V": 38.6, "PBE0-D3(BJ)": 41.4, "r²SCAN-D4": 34.9, "LC-ωPBE-D3(BJ)": 47.9, "CCSD(T)": 43.1, "ωB97M-V in C-PCM": 28.7}, "energy_without_thermal_terms_by_ωB97M-V_kJ_per_mol": -48.3, "centre": "Si2", "centre's_charge": 1.58, "centre's_neighbours": [{"atoms": "Si2–Si5", "group": "SiH₃, which leaves", "length_ang": 2.357, "bond_order": 0.86, "charge": 0.24}, {"atoms": "Si2–O1", "group": "OH", "length_ang": 1.687, "bond_order": 0.7, "charge": -0.92, "hydrogen_bonds_accepted": 0, "angle_from_the_leaving_atom": 120}, {"atoms": "Si2–O3", "group": "OH", "length_ang": 1.779, "bond_order": 0.52, "charge": -0.87, "hydrogen_bonds_accepted": 2, "angle_from_the_leaving_atom": 95}, {"atoms": "Si2–O4", "group": "OH", "length_ang": 1.695, "bond_order": 0.67, "charge": -0.88, "hydrogen_bonds_accepted": 1, "angle_from_the_leaving_atom": 120}, {"atoms": "Si2–F6", "group": "F", "length_ang": 1.783, "bond_order": 0.44, "charge": -0.67, "hydrogen_bonds_accepted": 0, "angle_from_the_leaving_atom": 87}], "imaginary_modes_counted_as_real_per_cm": ["14i"]}, {"point": "saddle 2", "what": "Between the two ends of its descents, Si2–Si5 breaks.", "unstable_mode_per_cm": "135i", "that_mode_mostly_changes": ["Si2–Si5"], "free_energy_at_25_C_kJ_per_mol": {"ωB97M-V": 58.5, "PBE0-D3(BJ)": 61.6, "r²SCAN-D4": 56.2, "LC-ωPBE-D3(BJ)": 83.8, "CCSD(T)": 68.6, "ωB97M-V in C-PCM": 46.8}, "energy_without_thermal_terms_by_ωB97M-V_kJ_per_mol": -23.6, "centre": "Si2", "centre's_charge": 1.89, "centre's_neighbours": [{"atoms": "Si2–Si5", "group": "SiH₃, which leaves", "length_ang": 3.165, "bond_order": 0.26, "charge": -0.25}, {"atoms": "Si2–O1", "group": "OH", "length_ang": 1.635, "bond_order": 0.75, "charge": -0.91, "hydrogen_bonds_accepted": 1, "angle_from_the_leaving_atom": 86}, {"atoms": "Si2–O3", "group": "OH", "length_ang": 1.646, "bond_order": 0.75, "charge": -0.91, "hydrogen_bonds_accepted": 0, "angle_from_the_leaving_atom": 82}, {"atoms": "Si2–O4", "group": "OH", "length_ang": 1.658, "bond_order": 0.71, "charge": -0.89, "hydrogen_bonds_accepted": 1, "angle_from_the_leaving_atom": 81}, {"atoms": "Si2–F6", "group": "F", "length_ang": 1.64, "bond_order": 0.56, "charge": -0.62, "hydrogen_bonds_accepted": 0, "angle_from_the_leaving_atom": 176}]}, {"point": "intermediate 2", "what": "an intermediate with the bond broken and a new group on the centre", "molecules": "SiH₃O₃F + SiH₃⁻ + 4 H₂O", "free_energy_at_25_C_kJ_per_mol": {"ωB97M-V": 32.1, "PBE0-D3(BJ)": 30.1, "r²SCAN-D4": 22.7, "LC-ωPBE-D3(BJ)": 57.8, "CCSD(T)": 39.2, "ωB97M-V in C-PCM": 18.6}, "energy_without_thermal_terms_by_ωB97M-V_kJ_per_mol": -50.6, "centre": "Si2", "centre's_charge": 1.99, "centre's_neighbours": [{"atoms": "Si2–Si5", "group": "SiH₃, which leaves", "length_ang": 4.326, "bond_order": 0, "charge": -0.27}, {"atoms": "Si2–O1", "group": "OH", "length_ang": 1.63, "bond_order": 0.75, "charge": -0.93, "hydrogen_bonds_accepted": 1, "angle_from_the_leaving_atom": 97}, {"atoms": "Si2–O3", "group": "OH", "length_ang": 1.619, "bond_order": 0.79, "charge": -0.95, "hydrogen_bonds_accepted": 0, "angle_from_the_leaving_atom": 86}, {"atoms": "Si2–O4", "group": "OH", "length_ang": 1.622, "bond_order": 0.78, "charge": -0.94, "hydrogen_bonds_accepted": 0, "angle_from_the_leaving_atom": 42}, {"atoms": "Si2–F6", "group": "F", "length_ang": 1.612, "bond_order": 0.61, "charge": -0.59, "hydrogen_bonds_accepted": 0, "angle_from_the_leaving_atom": 145}]}, {"point": "saddle 3", "what": "Between the two ends of its descents, H13 moves from O4 to Si5.", "unstable_mode_per_cm": "867i", "that_mode_mostly_changes": ["Si5–H13", "O4–H13"], "free_energy_at_25_C_kJ_per_mol": {"ωB97M-V": 33.5, "PBE0-D3(BJ)": 30.1, "r²SCAN-D4": 18.6, "LC-ωPBE-D3(BJ)": 55.7, "CCSD(T)": 40.4, "ωB97M-V in C-PCM": 20.6}, "energy_without_thermal_terms_by_ωB97M-V_kJ_per_mol": -33.0, "centre": "Si2", "centre's_charge": 1.97, "centre's_neighbours": [{"atoms": "Si2–Si5", "group": "SiH₃, which leaves", "length_ang": 4.084, "bond_order": 0, "charge": -0.08}, {"atoms": "Si2–O1", "group": "OH", "length_ang": 1.638, "bond_order": 0.74, "charge": -0.92, "hydrogen_bonds_accepted": 1, "angle_from_the_leaving_atom": 99}, {"atoms": "Si2–O3", "group": "OH", "length_ang": 1.623, "bond_order": 0.78, "charge": -0.94, "hydrogen_bonds_accepted": 0, "angle_from_the_leaving_atom": 85}, {"atoms": "Si2–O4", "group": "OH", "length_ang": 1.611, "bond_order": 0.82, "charge": -0.97, "hydrogen_bonds_accepted": 1, "angle_from_the_leaving_atom": 42}, {"atoms": "Si2–F6", "group": "F", "length_ang": 1.62, "bond_order": 0.61, "charge": -0.6, "hydrogen_bonds_accepted": 0, "angle_from_the_leaving_atom": 146}], "other_changing_bonds": [{"atoms": "O4–H13", "length_ang": 1.163, "bond_order": 0.46}, {"atoms": "Si5–H13", "length_ang": 1.923, "bond_order": 0.45}]}, {"point": "the products' complex", "molecules": "SiH₂O₃F⁻ + SiH₄ + 4 H₂O", "free_energy_at_25_C_kJ_per_mol": {"ωB97M-V": -77.3, "PBE0-D3(BJ)": -63.1, "r²SCAN-D4": -80.4, "LC-ωPBE-D3(BJ)": -59.6, "CCSD(T)": -72.7, "ωB97M-V in C-PCM": -86.3}, "energy_without_thermal_terms_by_ωB97M-V_kJ_per_mol": -150.9, "centre": "Si2", "centre's_charge": 1.92, "centre's_neighbours": [{"atoms": "Si2–Si5", "group": "SiH₄, which leaves", "length_ang": 4.07, "bond_order": 0, "charge": 0.57}, {"atoms": "Si2–O1", "group": "O", "length_ang": 1.579, "bond_order": 0.97, "charge": -1.08, "hydrogen_bonds_accepted": 2}, {"atoms": "Si2–O3", "group": "OH", "length_ang": 1.64, "bond_order": 0.74, "charge": -0.96, "hydrogen_bonds_accepted": 0}, {"atoms": "Si2–O4", "group": "OH", "length_ang": 1.643, "bond_order": 0.74, "charge": -0.95, "hydrogen_bonds_accepted": 0}, {"atoms": "Si2–F6", "group": "F", "length_ang": 1.644, "bond_order": 0.57, "charge": -0.62, "hydrogen_bonds_accepted": 0}]}], "barrier": {"at_25_C_kJ_per_mol": {"ωB97M-V": 58.5, "PBE0-D3(BJ)": 61.6, "r²SCAN-D4": 56.2, "LC-ωPBE-D3(BJ)": 83.8, "CCSD(T)": 68.6, "ωB97M-V in C-PCM": 46.8}, "range_over_the_methods_kJ_per_mol": 37.0, "that_range_as_percent_of_ωB97M-V's_barrier": 63, "by_ωB97M-V_it_runs": "from the separate reactants to saddle 2", "its_parts_by_ωB97M-V_kJ_per_mol": {"energy_in_a_vacuum": -126.3, "the_continuum": 102.7, "zero_point_energy": 15.3, "thermal_enthalpy": -7.5, "minus_T_times_entropy": 74.4}, "the_same_rise_by_the_structures'_B3LYP-D4_kJ_per_mol": 83.1}, "rates": [{"celsius": 25, "barrier_by_ωB97M-V_kJ_per_mol": 58.5, "log10_of_the_rate_per_second_with_1_mol_per_L_of_etchant": {"ωB97M-V": 2.5, "PBE0-D3(BJ)": 2.0, "r²SCAN-D4": 2.9, "LC-ωPBE-D3(BJ)": -1.9, "CCSD(T)": 0.8, "ωB97M-V in C-PCM": 4.6}, "log10_of_the_dilute_rate_constant_from_the_separate_reactants_by_ωB97M-V_L_per_mol_s": 2.5}, {"celsius": 80, "barrier_by_ωB97M-V_kJ_per_mol": 71.3, "log10_of_the_rate_per_second_with_1_mol_per_L_of_etchant": {"ωB97M-V": 2.3, "PBE0-D3(BJ)": 1.9, "r²SCAN-D4": 2.7, "LC-ωPBE-D3(BJ)": -1.4, "CCSD(T)": 0.8, "ωB97M-V in C-PCM": 4.1}}], "net_reaction": {"about": "That bond's reaction with the neutral reagent, between separate molecules in the continuum with no explicit water, each at 1 mol/L but for water, which is pure. Against eight measured equilibria, ωB97M-V's net reactions are 28 kJ/mol (109%) too favourable for the four in which HF replaces a borate's OH, and 6 (47%) off on average for the rest. Against the NBS tables (Wagman et al., J. Phys. Chem. Ref. Data 11, Suppl. 2, 1982), ωB97M-V in SMD hydrates a lone HF 14 kJ/mol (43%) too weakly, and a water 4 kJ/mol (16%) too strongly, which by itself makes the side with HF too high.", "smiles": "F + O[Si](O)(O)[SiH3] >> O[Si](O)(O)F + [SiH4]", "free_energy_at_25_C_kJ_per_mol": {"ωB97M-V": -163.8, "PBE0-D3(BJ)": -142.8, "r²SCAN-D4": -160.7, "LC-ωPBE-D3(BJ)": -148.9, "CCSD(T)": -160.9, "ωB97M-V in C-PCM": -165.5}, "energy_without_thermal_terms_by_ωB97M-V_kJ_per_mol": -155.5}, "starts_in_the_search": 8370, "series": ["Si–SiH₃, with OH or SiH₃ on the centre, in which what changes is the number of SiH₃ groups on the centre", "Si–SiH₃, with H or OH on the centre, in which what changes is the number of OH groups on the centre", "Si–SiH₃, with OH or F on the centre, in which what changes is the number of F groups on the centre", "M(OH)₃–M′H₃, in which what changes is the elements M and M′", "Si(OH)₃ bound to a larger piece of Si or SiGe, in which what changes is the group that leaves", "Si(OH)₃ bound to a substituted Si, in which what changes is the group that leaves", "Si(OH)₃ bound to a dopant, in which what changes is the group that leaves", "Si(OH)₃–SiH₃ with each etchant"], "structures_ang": {"the separate cluster": ["O -1.732 -1.015 0.006", "Si -0.203 -0.495 -0.323", "O 0.936 -1.598 0.124", "O -0.298 -0.325 -1.960", "Si 0.374 1.481 0.791", "H -1.951 -1.254 0.920", "H 0.886 -2.505 -0.220", "H 0.492 -0.037 -2.441", "H 0.319 1.281 2.263", "H -0.574 2.564 0.421", "H 1.750 1.904 0.418"], "the reactants' complex": ["O -1.855 0.581 0.021", "Si -0.791 1.000 -1.154", "O 0.435 1.928 -0.562", "O -0.182 -0.329 -1.921", "Si -1.968 2.262 -2.733", "F -1.133 -0.797 2.025", "O 2.339 0.595 0.782", "O 0.019 -2.956 1.228", "O 1.657 -1.765 -0.531", "O 0.937 0.288 3.128", "H -1.559 0.032 0.817", "H 1.173 1.475 -0.063", "H 0.510 -0.876 -1.468", "H -3.091 1.477 -3.315", "H -2.542 3.488 -2.115", "H -1.080 2.686 -3.850", "H 2.232 -0.283 0.350", "H 1.898 0.493 1.662", "H -0.646 -3.509 0.792", "H -0.477 -2.144 1.545", "H 2.253 -2.394 -0.965", "H 1.095 -2.296 0.100", "H 0.103 -0.104 2.740", "H 0.672 1.146 3.489"], "saddle 1": ["O -0.821 0.479 1.661", "Si -0.649 -0.617 0.400", "O 0.865 -1.237 0.794", "O -0.624 0.446 -0.892", "Si -2.542 -1.937 0.710", "F -0.474 -2.177 -1.112", "O 0.511 2.925 -0.829", "O 2.960 0.328 1.615", "O -0.459 -0.959 -3.353", "O 1.177 2.455 1.835", "H -0.134 1.179 1.760", "H 1.117 -1.930 0.162", "H -0.539 0.066 -1.792", "H -3.385 -1.973 -0.517", "H -3.430 -1.460 1.813", "H -2.180 -3.341 1.048", "H 0.053 2.049 -0.883", "H -0.190 3.584 -0.945", "H 2.245 -0.273 1.290", "H 3.577 0.408 0.873", "H -0.423 -1.594 -2.583", "H 0.435 -0.956 -3.726", "H 1.007 2.739 0.907", "H 1.904 1.794 1.763"], "intermediate 1": ["O 0.712 2.534 -1.432", "Si -0.403 1.319 -1.077", "O 0.912 0.172 -0.732", "O -0.933 1.099 0.517", "Si -1.343 0.032 -2.814", "F -1.739 2.473 -1.322", "O 0.404 -2.456 -0.282", "O 0.958 -0.916 3.552", "O 2.416 0.500 1.577", "O -1.082 -1.334 1.789", "H 0.288 3.362 -1.701", "H 1.578 0.155 -1.435", "H -1.732 1.611 0.708", "H -2.535 -0.722 -2.319", "H -1.829 0.858 -3.958", "H -0.423 -0.990 -3.393", "H 0.629 -1.507 -0.477", "H 1.233 -2.850 0.028", "H 0.168 -1.086 2.975", "H 0.635 -0.333 4.255", "H 1.854 0.399 0.773", "H 1.927 0.027 2.284", "H -1.075 -0.447 1.354", "H -0.618 -1.898 1.129"], "saddle 2": ["O -0.324 1.561 -0.136", "Si -1.281 0.946 1.039", "O -1.334 1.693 2.506", "O -1.666 -0.662 0.932", "Si 1.365 -0.275 2.276", "F -2.709 1.524 0.479", "O -1.264 1.108 -2.724", "O -1.398 -1.523 -1.803", "O 1.315 -1.884 -1.548", "O 2.049 0.676 -0.944", "H 0.597 1.219 -0.315", "H -0.573 1.451 3.060", "H -0.984 -1.233 1.322", "H 2.659 0.417 1.871", "H 1.678 -0.474 3.752", "H 1.714 -1.676 1.792", "H -2.121 1.537 -2.866", "H -0.977 1.403 -1.830", "H -1.419 -0.639 -2.238", "H -1.616 -1.322 -0.869", "H 1.440 -2.403 -0.739", "H 0.331 -1.804 -1.647", "H 2.672 0.627 -0.200", "H 1.847 -0.268 -1.173"], "intermediate 2": ["O -1.370 0.840 1.499", "Si 0.129 1.363 1.865", "O 0.804 2.210 0.661", "O 1.008 0.132 2.450", "Si 2.276 -2.053 0.303", "F 0.027 2.404 3.092", "O 1.191 0.913 -1.619", "O -2.516 1.817 -0.684", "O -1.181 -1.740 0.328", "O -1.272 -0.262 -1.960", "H -1.856 1.271 0.736", "H -0.216 -1.887 0.468", "H 1.274 -0.606 1.813", "H 2.006 -3.338 -0.468", "H 2.841 -1.250 -0.872", "H 3.610 -2.454 0.914", "H -1.530 -0.750 -2.756", "H 0.961 1.746 -0.214", "H -3.483 1.745 -0.704", "H -2.187 1.099 -1.276", "H 1.783 0.174 -1.387", "H -1.362 -0.934 0.857", "H 0.329 0.479 -1.829", "H -1.267 -0.919 -1.215"], "saddle 3": ["O -1.286 -0.310 -1.270", "Si -0.609 1.179 -1.187", "O 0.646 1.238 -2.216", "O -0.304 1.652 0.322", "Si 2.201 0.479 1.693", "F -1.670 2.233 -1.811", "O -2.213 1.163 2.203", "O -3.025 -0.932 0.658", "O 0.419 -2.460 -1.686", "O 2.494 -0.674 -1.878", "H -1.937 -0.577 -0.558", "H 1.376 0.565 -2.110", "H 0.644 1.221 0.841", "H 3.262 -0.114 0.776", "H 3.094 1.360 2.544", "H 2.021 -0.695 2.634", "H -2.835 1.905 2.235", "H -1.520 1.431 1.546", "H -2.818 -0.214 1.310", "H -2.800 -1.759 1.111", "H 0.416 -2.999 -0.880", "H -0.245 -1.751 -1.522", "H 1.848 -1.417 -1.776", "H 2.842 -0.523 -0.981"], "the products' complex": ["O -0.139 1.079 0.398", "Si 1.360 1.131 -0.096", "O 2.449 0.262 0.768", "O 1.622 0.708 -1.661", "Si -0.609 -2.400 -0.571", "F 1.913 2.676 0.007", "O -0.470 1.144 -3.359", "O -2.157 1.270 -1.237", "O -0.928 0.016 2.632", "O 1.611 -0.779 3.133", "H -1.501 -0.729 2.396", "H -0.795 -3.848 -0.846", "H 1.940 -0.287 3.901", "H 0.698 -2.198 0.097", "H -0.647 -1.657 -1.852", "H -1.705 -1.934 0.313", "H -0.454 2.013 -3.786", "H 0.896 0.894 -2.309", "H -1.394 1.175 -0.577", "H -1.176 1.209 -2.663", "H 0.650 -0.533 3.058", "H -0.648 0.425 1.747", "H -2.684 0.463 -1.139", "H 2.169 -0.101 1.648"]}, "run_times": ["search by a learned potential (OrbMol-v2) plus a model of solvation (24 atoms): 714 s on 32 vCPUs (AMD EPYC).", "convergence of saddles, with the descents to their ends, by B3LYP-D4 in C-PCM water, in PySCF, 4 runs (24 atoms): 504 to 1,381 s each on 8 vCPUs (AMD EPYC, Intel Xeon).", "relaxation of the lowest candidates by B3LYP-D4 in C-PCM water, in PySCF, 4 runs (24 atoms): 285 to 460 s each on 8 vCPUs (AMD EPYC, Intel Xeon).", "vibrations by B3LYP-D4 in C-PCM water, in PySCF, 7 runs (24 atoms): 476 to 731 s each on 16 vCPUs (AMD EPYC, Intel Xeon).", "def2-TZVPD single points in PySCF, in four functionals in SMD water, and in ωB97M-V also in C-PCM and a vacuum, 14 runs (2 to 24 atoms): 11 to 741 s each on 4 vCPUs (AMD EPYC, Intel Xeon).", "search by a learned potential (OrbMol-v2) plus a model of solvation, 2 runs (11 to 13 atoms): 36 to 417 s each on 16 vCPUs (AMD EPYC).", "relaxation of the lowest candidates by B3LYP-D4 in C-PCM water, in PySCF, 5 runs (2 to 13 atoms): 12 to 125 s each on 4 vCPUs (AMD EPYC).", "vibrations by B3LYP-D4 in C-PCM water, in PySCF, 5 runs (2 to 13 atoms): 7 to 176 s each on 4 vCPUs (AMD EPYC).", "search by a learned potential (OrbMol-v2) plus a model of solvation, 3 runs (2 to 8 atoms): 11 to 142 s each on 4 vCPUs (AMD EPYC)."]}